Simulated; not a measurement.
{"formula": "K7Ta(SO4)6", "space_group": "R-3", "property": "spin–orbit splittings at the band edges", "method": {"name": "r²SCAN with spin–orbit coupling", "program": "dft", "known_error": "In our tests on 11 semiconductors with no atom heavier than tellurium, r²SCAN's split-off energies were typically 5% under the measured ones (in Carrier and Wei, arXiv:cond-mat/0403409), while its gaps are usually too narrow, and its spin splittings have had only one test against measurement (Sakano et al., arXiv:1205.3005)."}, "notes": ["The bands, and so the gap, were made self-consistent with spin–orbit coupling, with no atom moved.", "The crystal has an inversion, which with time reversal keeps every level twofold, so no band's spins are split.", "Coordinates of k are in the reciprocal axes of the conventional cell.", "The remaining notes are on the crystal's structure and ground state.", "In a wide-gap oxide of Ti, V, Nb, Ta, Mo or W, the gap in r²SCAN is typically 0 to 15% below the measured edge of absorption, by our tests.", "With spin–orbit coupling a gap in r²SCAN is usually too narrow, so it needn't be nearer the real one than the gap without."], "structure": {"cell": {"a": 15.257, "c": 9.233}, "sites": [["K", "3a", 0, 0, 0], ["K", "18f", 0.0639, 0.2834, 0.1149], ["Ta", "3b", 0, 0, 0.5], ["S", "18f", 0.0335, 0.1914, 0.7243], ["O", "18f", -0.0109, 0.1528, 0.8671], ["O", "18f", -0.0044, 0.7385, 0.3352], ["O", "18f", 0.0153, 0.9028, 0.3779], ["O", "18f", 0.1028, 0.5784, 0.389]], "relaxed_in": "r²SCAN", "starting_structure": "a measured one from the Crystallography Open Database"}, "values": {"r²SCAN_gap_without_the_coupling_eV": 4.15, "r²SCAN_gap_with_the_coupling_eV": 4.02, "valence_top_at": "near k = (0.17, 0.5, 0.17)", "conduction_bottom_at": "zone-boundary point k = (0, 1, 0.5)", "valence_spin_splitting_meV": 0, "valence_spin_splitting_coefficient_α_eV_Å": 0, "conduction_spin_splitting_meV": 0, "conduction_spin_splitting_coefficient_α_eV_Å": 0}, "ground_state": {"method": "r²SCAN", "program": "dft", "energy_above_hull_meV_per_atom": 0, "magnetic_order": "none"}, "notes_on_the_results": {"notes": ["Without the coupling, the conduction edge at the zone-boundary point k = (0, 1, 0.5) has three levels within 348 meV. With it, the second pair of levels there lies 165 meV higher than the first, and the third 610 meV higher. The closest fit to one threefold level has a split-off energy of 421 meV, with the reverse of the coupling's sign in p orbitals. That doesn't count as a value, since levels so far apart may be unrelated, and fit by chance.", "Without the coupling, the valence edge isn't a threefold level that lies clear of the other bands, so it gets no split-off energy."]}, "run_times": {"this_property": ["r²SCAN+SOC single point with band energies (38 atoms, 3×3×3 k-mesh, with a search for the band edges over many further k-points): 31 s on 16 vCPUs (AMD EPYC)."]}}